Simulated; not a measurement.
{"formula": "FePd5Ga2", "space_group": "Pbam", "property": "magnetocrystalline anisotropy and orbital moments", "method": {"name": "r²SCAN with spin–orbit coupling, in the projected form, by second variation, summed by tetrahedra, without the spins' canting", "program": "dft", "known_error": "On 20 ferromagnetic metals in our tests, given their measured structures and orders, it had the measured easy direction for 16 and the anisotropy constant within a factor of two for 10, but another order can reverse its sign. r²SCAN has no unique form for spins that can tilt. On 60 random magnets with small cells, in the DFT code but with smearing, older PAW data and coarser k-meshes, the spin–orbit part in its multicollinear form, which we trust less, differed from the projected form's by a median of 21%, and had the other sign for 6."}, "notes": ["The anisotropy is for 0 K, and includes the dipolar energy. We haven't tested the orbital moments against measurements.", "An element's sites are numbered as they come in the structure.", "The remaining notes are on the crystal's structure and ground state.", "r²SCAN puts the magnetic metals Cr, Fe and Co too low in energy beside many of their compounds, so one that has been made can seem unstable, most of all where that element is among its competing phases.", "r²SCAN can give a metal moments that are too large, or that the real one lacks, and can choose the wrong order."], "caution": "Some of these results are doubtful; see the notes after them.", "structure": {"cell": {"a": 5.411, "b": 10.683, "c": 3.991}, "sites": [["Fe", "2a", 0, 0, 0], ["Pd", "2c", 0, 0.5, 0], ["Pd", "4g", 0.0773, 0.2362, 0], ["Pd", "4h", 0.2003, 0.8896, 0.5], ["Ga", "4h", 0.1836, 0.6376, 0.5]], "relaxed_in": "r²SCAN", "starting_structure": "a calculated one from the Alexandria database"}, "values": {"anisotropy_constant_MJ_per_m3": 0.056, "anisotropy_energy_meV_per_magnetic_atom": 0.04, "easy_axis": "c", "hard_axis": "a", "direction_is_clear_of_the_k_point_error": false, "spin_magnetisation_T": 0.39, "orbital_moments_μB": {"spins along c": {"Fe": 0.042, "Pd1": 0.011, "Pd2": 0.01, "Pd3": 0.013}, "spins along b": {"Fe": 0.059, "Pd1": 0.011, "Pd2": 0.005, "Pd3": 0.015}}}, "ground_state": {"method": "r²SCAN", "program": "dft", "energy_above_hull_meV_per_atom": 52, "magnetic_order": "ferromagnetic"}, "notes_on_the_results": {"notes": ["Spin–orbit coupling is added to the collinear state by second variation. In r²SCAN the spin moments within atomic spheres are Fe 3.36, Pd1 0.10, Pd2 0.09, Pd3 0.15 μB.", "The easiest direction comes out as c. Spins along b cost 0.040 meV per magnetic atom more, and along a, the hardest, 0.091. The barrier between the first two is K = 0.056 MJ/m³, to within about 0.036 from the k-points and how they are summed. K is too near its error, so which direction is easier isn't settled.", "In meV per magnetic atom, the energy along b less that along c is made of +0.044 from spin–orbit coupling in second variation with smearing, −0.021 from removing the smearing and +0.018 from the dipolar fields between the atoms (without a sample's shape). Half the change in each element's spin–orbit energy is Fe −0.242, Pd +0.296, Ga +0.007. That splits what two elements cause together equally between them, and would add up to the first part if second order were exact.", "Orbital moments are means over a site's atoms, projected on orthogonalised (Löwdin) atomic orbitals, in second variation, and positive where parallel to the atom's spin.", "The anisotropy field 2|K|/M would be 0.363 T and the hardness 0.68, but no field, magnetic hardness or energy product is given as a value, since K's sign isn't settled.", "The elements' parts nearly cancel, so second variation may be far off a self-consistent result.", "The dipolar part is summed over the spin density of the run without spin–orbit coupling. It leaves out each atom's field on itself, taking an atom to be all the points that lie nearest to it. With touching spheres as the atoms, it would be +0.0181 meV per magnetic atom, in place of +0.0180.", "In its projected form, r²SCAN sees the spin density only along the direction that is being tested, so a tilt of the spins away from that direction has no exchange field. Symmetry lets the spins cant when they lie along some of these directions. The projected form leaves out the energy of that canting, which can exceed the whole anisotropy, and reverse its sign.", "The finest k-mesh has 1,728 points. The directions' energies are summed on it by tetrahedra, which have no smearing but converge more slowly with the k-mesh. The density, the spin and orbital moments and the elements' shares have a Gaussian smearing of 0.1 eV. The PAW data and the cutoff, of 561 eV, are the defaults of the DFT code."]}, "run_times": {"this_property": ["r²SCAN single point (16 atoms, 216 k-points, spin-polarised): 38 s on 8 vCPUs (Intel Xeon).", "NumPy and SciPy, dipolar sum over the spin density: 7 s on 8 vCPUs (Intel Xeon).", "r²SCAN single point with force-theorem magnetic anisotropy, continued from the converged state (16 atoms, 216 k-points, 1,728-point k-mesh for the non-self-consistent bands, spin-polarised): 6.8 min on 8 vCPUs (Intel Xeon).", "Together these used 60 vCPU-minutes."]}}